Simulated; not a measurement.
{"formula": "MnSbTe", "space_group": "P3m1", "property": "magnetocrystalline anisotropy and orbital moments", "method": {"name": "r²SCAN with spin–orbit coupling, in the projected form, by second variation, summed by tetrahedra", "program": "dft", "known_error": "On 20 ferromagnetic metals in our tests, given their measured structures and orders, it had the measured easy direction for 16 and the anisotropy constant within a factor of two for 10, but another order can reverse its sign. r²SCAN has no unique form for spins that can tilt. On 60 random magnets with small cells, in the DFT code but with smearing, older PAW data and coarser k-meshes, the spin–orbit part in its multicollinear form, which we trust less, differed from the projected form's by a median of 21%, and had the other sign for 6. In the projected form, second variation came within 10% of self-consistent runs for 56 of the 58 of those that had both."}, "notes": ["These values belong to the calculated collinear order, which may well not be the real one, and another order would have others.", "The anisotropy is for 0 K, and includes the dipolar energy. We haven't tested the orbital moments against measurements.", "The remaining notes are on the crystal's structure and ground state.", "r²SCAN+rVV10 can give a metal moments that are too large, or that the real one lacks, and can choose the wrong order.", "r²SCAN's large moments on Mn made several metals' volumes over 5% too large in our tests."], "values": {"anisotropy_constant_MJ_per_m3": 2.41, "anisotropy_energy_meV_per_magnetic_atom": 1.1, "easy_axis": "c", "direction_is_clear_of_the_k_point_error": true, "orbital_moments_μB": {"spins along c": {"Mn": 0.048, "Sb": 0.003, "Te": 0.027}, "spins along a": {"Mn": 0.037, "Sb": 0.0, "Te": 0.018}}}, "structure": {"cell": {"a": 3.956, "c": 5.545}, "sites": [["Mn", "1a", 0, 0, 0], ["Sb", "1b", "1/3", "2/3", 0.2626], ["Te", "1c", "2/3", "1/3", 0.7428]], "relaxed_in": "r²SCAN+rVV10", "starting_structure": "a calculated one from the Alexandria database"}, "ground_state": {"method": "r²SCAN+rVV10", "program": "dft", "energy_above_hull_meV_per_atom": 198, "magnetic_order": "antiferromagnetic"}, "notes_on_the_results": {"notes": ["In the calculated order, spins are parallel out to 3.96 Å, and opposed in all of the Mn–Mn pairs at 5.55 Å and in all at 6.81 Å. The real crystal's pattern can be another.", "Spin–orbit coupling is added to the collinear state by second variation. In r²SCAN the spin moments within atomic spheres are Mn ±3.58, Sb ±0.21, Te ±0.10 μB.", "The easy axis is c. Spins at right angles to it, along a, cost 1.13 meV per magnetic atom more, so K = 2.41 MJ/m³, to within about 0.13 from the k-points and how they are summed.", "In meV per magnetic atom, the energy along a less that along c is made of +1.22 from spin–orbit coupling in second variation with smearing, −0.01 from removing the smearing and −0.08 from the dipolar fields between the atoms (without a sample's shape). Half the change in each element's spin–orbit energy is Mn +0.09, Sb +0.18, Te +0.89. That splits what two elements cause together equally between them, and would add up to the first part if second order were exact.", "Orbital moments are means over a site's atoms, projected on orthogonalised (Löwdin) atomic orbitals, in second variation, and positive where parallel to the atom's spin.", "The dipolar part is summed over the spin density of the run without spin–orbit coupling. It leaves out each atom's field on itself, taking an atom to be all the points that lie nearest to it.", "In its projected form, r²SCAN sees the spin density only along the direction that is being tested, so a tilt of the spins away from that direction has no exchange field.", "The finest k-mesh has 10,800 points. The directions' energies are summed on it by tetrahedra, which have no smearing but converge more slowly with the k-mesh. The density, the spin and orbital moments and the elements' shares have a Gaussian smearing of 0.1 eV. The PAW data and the cutoff, of 528 eV, are the defaults of the DFT code.", "The remaining notes are on the crystal's structure and ground state.", "Another structure of this formula, one built by analogy with a form of FeSbTe, in space group P2_1/c, lies 75 meV per atom below the crystal."]}, "run_times": {"this_property": ["r²SCAN single point (6 atoms, 400 k-points, spin-polarised): 40 s on 4 vCPUs (Intel Xeon).", "NumPy and SciPy, dipolar sum over the spin density: 4 s on 4 vCPUs (Intel Xeon).", "r²SCAN single point with force-theorem magnetic anisotropy, continued from the converged state, 2 runs (6 atoms, 400 k-points, spin-polarised): 7.7 min (3,200-point k-mesh for the non-self-consistent bands) and 18 min (10,800-point k-mesh for the non-self-consistent bands) on 4 vCPUs (Intel Xeon).", "Together these used 1.8 vCPU-hours."]}}